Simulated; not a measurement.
{"material": "amorphous SiO₂/largely crystalline HfO₂ with an oxide layer of 50% Gd and 50% Ge", "family": "dipole layers between amorphous silica and largely crystalline hafnia", "design": {"dopant": "Ge", "codopant": "Gd", "share": 50}, "added_cations_1e14_per_cm2": {"Gd": 3.63, "Ge": 3.63}, "method": "Learned potentials made this structure. NEP89 quenched the two films, and PET-MAD relaxed them, and then, with every mass set to 25 u, melted the middle of the stack at 5000 K, held it at 3200 K for 4.5 ps, cooled it to 1400 K in 9 ps and then to 100 K, and relaxed it. r²SCAN in VASP at 420 eV (PAW, Γ point, dipole correction) then relaxed it for up to 12 steps, towards 0.12 eV/Å. Atoms tagged 0 stayed where the potentials put them, and those tagged 2 moved as one body. A threshold shift is the vacuum step of a blank, which is the same stack with a layer of HfO₂, less this stack's. The learned potential is poor for open 4f shells, so it melted Y in place of Gd, and only the DFT relaxation tells the two apart. There Gd is trivalent, with its 4f electrons held in the core, so their levels are left out of the gap. Our DFT code has no PAW file of Eu, Gd or Yb with 4f in the core, so VASP calculated these cells. The undoped ones are our DFT code's.", "check_against_measurements": "This method missed its check: for six elements, differences between mean shifts were 0.32 V off, where 0.25 was allowed and predicting no change gives 0.44. That supports a large change's direction, and not its size. The other quantities are unchecked. Measured with Gd alone, in other stacks: about −0.35 V from a cap of unknown dose, though +0.11 V without the gate's silicon overlayer (Caraveo-Frescas et al., Applied Physics Letters, 2012). No measured shift was compared for Ge.", "limits": "There is no silicon channel, gate metal or fixed charge, and the layer was put at the interface by hand. The potentials have no explicit long-range electrostatics. PET-MAD's energies favour large dipoles more than r²SCAN's do, so it probably exaggerates differences between layers. The slab's free faces can set its gap. The melt's height is fixed by an assumed volume for each oxide, which the added thickness mostly repeats.", "note": "This is one small glass. Its step scatters from glass to glass by 0.6 to 1.2 V, depending on the layer, so only the mean of many is a prediction. A state's shares are of its weight inside VASP's PAW spheres, and another division would give other shares.", "zero_of_the_shifts": "The blank only adds HfO₂ to HfO₂, which should shift nothing, yet its vacuum step lies 0.26 ± 0.05 V from that of the stack with no layer, for an unknown cause. So the zero of these shifts is unsure by about that much, and those from the blank were mostly more negative than the measured ones.", "threshold_shift_of_all_cells_V": {"mean": -0.28, "standard_error": 0.069, "cells": 125, "mean_from_the_stack_with_no_layer": -0.024}, "r2SCAN": {"vacuum_step_hafnia_less_silica_eV": -0.745, "slab_gap_eV": 4.152, "highest_filled_state_shares": {"Si": 0.0, "O": 0.95, "Hf": 0.05, "Gd": 0.0, "Ge": 0.0}, "lowest_empty_state_shares": {"Si": 0.03, "O": 0.39, "Hf": 0.11, "Gd": 0.24, "Ge": 0.23}, "threshold_shift_V": -0.949, "largest_force_left_eV_per_angstrom": 0.333, "dopants": {"Gd": {"effective_coordination_number": 5.33, "oxygen_bond_angstrom": 2.319, "share_of_its_oxygens_on_Si": 0.33, "share_of_its_oxygens_on_Hf": 0.44}, "Ge": {"effective_coordination_number": 4.24, "oxygen_bond_angstrom": 1.807, "share_of_its_oxygens_on_Si": 0.2, "share_of_its_oxygens_on_Hf": 0.47}}, "Si_O_Si_bridges": 45, "oxygens_on_one_Si": 6, "O_O_bonds": 0}, "structure_from_the_learned_potentials": {"cell_angstrom": [10.5, 10.5, 29.0], "elements": "Si O O O O O Si O O O O O Si Si O Si O O O Si O O O Si O Si Si Si O O Si Si O Si Si Si O O O Si Si O Si O O Si O O O O O Si O Si O O O O Si O Si O Si O O O O O O O O O O O O O O O Hf Hf O O O O O Hf Hf Hf Hf O O O O O O O Hf O Hf Hf O Hf O Hf Hf O O O O O Hf O O O O O O Hf O O O Hf O O Hf Hf O Hf O O Hf O Hf Hf O Hf O O O O O O Hf Hf Gd O O O O Gd O O Gd O O Ge Ge O Ge Ge O O O O Gd O", "tags": "1101111100111111100001001000011101100010000010000010101010100010111001111112221212212121112122112122222122211121121221121211111222122122111222111111111111111111111111", "positions_angstrom": [[10.164, 1.478, 11.59], [8.797, 4.741, 11.541], [5.498, 1.942, 7.671], [7.926, 7.025, 14.359], [8.858, 0.532, 11.661], [3.426, 7.865, 9.759], [2.396, 6.763, 9.249], [2.175, 2.829, 14.029], [8.62, 5.064, 6.571], [3.021, 6.167, 7.877], [3.524, 1.216, 12.388], [6.243, 5.294, 11.332], [4.802, 8.399, 10.392], [8.135, 10.344, 12.918], [3.558, 5.144, 12.275], [5.036, 5.956, 12.239], [6.93, 9.208, 12.768], [2.45, 4.68, 5.668], [6.457, 4.384, 7.9], [3.416, 8.642, 6.132], [3.221, 0.674, 7.311], [8.023, 5.852, 9.264], [1.993, 8.897, 6.928], [6.089, 3.212, 6.849], [5.666, 3.398, 14.056], [8.752, 9.887, 7.193], [2.376, 6.126, 6.363], [6.188, 8.374, 7.683], [5.011, 3.895, 5.845], [4.007, 1.654, 9.799], [2.092, 4.736, 11.595], [4.534, 0.955, 11.17], [9.232, 0.253, 5.894], [7.766, 5.779, 10.868], [9.825, 4.331, 12.724], [0.744, 7.982, 7.455], [3.233, 3.182, 7.664], [9.786, 8.64, 7.366], [0.999, 7.539, 8.984], [7.53, 5.58, 7.687], [8.826, 3.444, 6.472], [0.48, 1.343, 7.511], [0.002, 1.269, 5.952], [3.533, 9.895, 5.102], [5.323, 5.944, 13.816], [3.462, 3.5, 6.064], [7.404, 2.807, 6.001], [4.726, 8.61, 7.065], [8.807, 0.345, 8.513], [3.287, 2.171, 5.158], [4.966, 7.459, 11.689], [3.953, 1.818, 8.213], [1.023, 0.896, 12.255], [2.821, 0.724, 5.705], [2.101, 3.145, 11.413], [9.991, 2.781, 5.545], [9.184, 9.15, 13.408], [9.069, 2.975, 8.014], [8.043, 7.991, 13.063], [6.768, 6.92, 7.265], [9.789, 1.638, 8.572], [0.836, 6.633, 6.524], [2.157, 2.027, 12.639], [7.237, 9.408, 7.019], [4.633, 9.902, 10.861], [10.357, 1.869, 10.042], [9.93, 2.744, 12.54], [3.229, 7.18, 5.451], [1.272, 0.677, 5.191], [8.106, 7.165, 11.672], [5.918, 1.525, 11.831], [6.018, 8.367, 9.306], [0.781, 5.086, 12.513], [4.376, 5.67, 16.37], [9.054, 1.944, 20.171], [10.136, 5.37, 23.849], [2.079, 5.376, 23.888], [7.647, 3.628, 22.08], [2.458, 1.761, 18.626], [0.931, 0.121, 23.469], [9.0, 0.13, 18.413], [10.174, 3.62, 21.892], [2.08, 8.87, 23.888], [1.265, 7.179, 17.988], [4.881, 5.382, 23.83], [10.432, 0.079, 19.787], [3.512, 8.875, 22.354], [10.481, 3.516, 19.782], [2.693, 5.379, 18.348], [3.774, 8.938, 20.205], [4.882, 1.882, 23.832], [9.061, 8.79, 20.225], [10.173, 7.122, 21.892], [4.922, 7.127, 21.871], [1.294, 0.088, 18.219], [6.269, 5.357, 20.097], [8.764, 5.378, 22.376], [1.105, 5.269, 19.656], [8.764, 1.878, 22.376], [0.932, 7.123, 23.471], [7.649, 7.13, 22.081], [6.172, 0.13, 23.464], [4.881, 8.88, 23.828], [2.539, 8.915, 18.514], [0.933, 3.622, 23.471], [2.393, 0.122, 22.07], [4.921, 3.625, 21.875], [8.357, 2.215, 16.459], [2.682, 8.324, 16.389], [9.052, 5.473, 20.233], [6.174, 3.629, 23.463], [1.074, 8.783, 19.966], [6.627, 7.136, 18.323], [7.321, 5.38, 23.893], [3.785, 1.859, 20.219], [2.396, 3.625, 22.073], [10.136, 8.878, 23.848], [7.797, 8.917, 18.59], [0.996, 3.017, 17.921], [2.083, 1.872, 23.888], [6.289, 1.861, 19.857], [6.174, 7.13, 23.46], [3.772, 5.312, 20.173], [6.562, 3.724, 18.182], [5.205, 7.145, 19.807], [7.7, 5.396, 18.646], [1.124, 1.811, 20.153], [3.513, 1.875, 22.356], [7.324, 1.881, 23.898], [7.645, 0.132, 22.082], [5.147, 3.611, 19.719], [7.321, 8.881, 23.894], [3.512, 5.377, 22.356], [5.168, 0.159, 19.719], [2.393, 7.125, 22.069], [8.763, 8.881, 22.374], [10.393, 7.312, 15.427], [1.615, 5.167, 16.416], [3.635, 3.536, 18.239], [4.92, 0.128, 21.875], [10.141, 1.872, 23.844], [10.172, 0.118, 21.889], [10.458, 7.072, 19.713], [7.827, 1.928, 18.378], [3.468, 4.516, 14.676], [6.531, 0.114, 17.969], [8.234, 5.558, 16.503], [8.045, 8.774, 16.463], [5.358, 8.353, 15.546], [7.065, 4.936, 14.741], [2.691, 6.689, 14.612], [7.528, 0.941, 13.962], [9.983, 3.595, 16.331], [3.791, 0.143, 18.215], [9.148, 7.2, 18.146], [5.86, 1.728, 13.609], [8.795, 7.242, 16.137], [9.105, 3.797, 18.339], [1.455, 6.951, 16.074], [4.069, 7.296, 15.687], [3.758, 7.141, 18.423], [6.3, 8.966, 19.994], [2.066, 5.541, 10.224], [4.966, 0.847, 14.758], [6.386, 10.16, 15.792], [9.228, 4.49, 14.216]]}, "structure_after_r2SCAN": {"cell_angstrom": [10.5, 10.5, 29.0], "elements": "Si O O O O O Si O O O O O Si Si O Si O O O Si O O O Si O Si Si Si O O Si Si O Si Si Si O O O Si Si O Si O O Si O O O O O Si O Si O O O O Si O Si O Si O O O O O O O O O O O O O O O Hf Hf O O O O O Hf Hf Hf Hf O O O O O O O Hf O Hf Hf O Hf O Hf Hf O O O O O Hf O O O O O O Hf O O O Hf O O Hf Hf O Hf O O Hf O Hf Hf O Hf O O O O O O Hf Hf Gd O O O O Gd O O Gd O O Ge Ge O Ge Ge O O O O Gd O", "tags": "1101111100111111100001001000011101100010000010000010101010100010111001111112221212212121112122112122222122211121121221121211111222122122111222111111111111111111111111", "positions_angstrom": [[10.335, 1.471, 11.517], [9.092, 4.763, 11.405], [5.498, 1.942, 7.671], [8.476, 6.952, 14.278], [9.022, 0.536, 11.563], [3.43, 8.035, 9.681], [2.465, 6.827, 9.256], [2.168, 2.788, 14.089], [8.62, 5.064, 6.571], [3.021, 6.167, 7.877], [3.691, 1.312, 12.472], [6.478, 5.264, 11.218], [4.823, 8.444, 10.381], [8.392, 10.298, 12.839], [3.878, 4.991, 12.26], [5.294, 5.906, 12.141], [7.204, 9.139, 12.788], [2.45, 4.68, 5.668], [6.457, 4.384, 7.9], [3.416, 8.642, 6.132], [3.221, 0.674, 7.311], [8.151, 5.864, 9.191], [1.993, 8.897, 6.928], [6.089, 3.212, 6.849], [6.044, 3.41, 14.07], [8.752, 9.887, 7.193], [2.376, 6.126, 6.363], [6.188, 8.374, 7.683], [5.011, 3.895, 5.845], [4.067, 1.581, 9.801], [2.337, 4.751, 11.626], [4.647, 0.979, 11.211], [9.232, 0.253, 5.894], [7.994, 5.77, 10.8], [10.037, 4.341, 12.652], [0.744, 7.982, 7.455], [3.233, 3.182, 7.664], [9.786, 8.64, 7.366], [1.013, 7.504, 8.981], [7.53, 5.58, 7.687], [8.826, 3.444, 6.472], [0.48, 1.343, 7.511], [0.002, 1.269, 5.952], [3.533, 9.895, 5.102], [5.766, 6.018, 13.676], [3.462, 3.5, 6.064], [7.404, 2.807, 6.001], [4.726, 8.61, 7.065], [8.807, 0.345, 8.513], [3.287, 2.171, 5.158], [5.01, 7.362, 11.552], [3.953, 1.818, 8.213], [1.191, 0.87, 12.18], [2.821, 0.724, 5.705], [2.265, 3.157, 11.436], [9.991, 2.781, 5.545], [9.509, 9.137, 13.234], [9.069, 2.975, 8.014], [8.372, 7.942, 13.006], [6.768, 6.92, 7.265], [9.789, 1.638, 8.572], [0.836, 6.633, 6.524], [2.257, 2.029, 12.654], [7.237, 9.408, 7.019], [4.726, 9.898, 11.016], [10.487, 1.882, 9.978], [10.16, 2.754, 12.443], [3.229, 7.18, 5.451], [1.272, 0.677, 5.191], [8.316, 7.16, 11.59], [6.057, 1.561, 11.807], [6.036, 8.435, 9.297], [1.017, 5.095, 12.529], [5.125, 5.544, 16.122], [10.032, 1.887, 19.932], [11.121, 5.329, 23.583], [3.064, 5.335, 23.622], [8.632, 3.587, 21.814], [3.384, 1.715, 18.345], [1.916, 0.08, 23.203], [9.957, 0.087, 18.196], [11.158, 3.579, 21.626], [3.065, 8.829, 23.622], [2.168, 7.148, 17.776], [5.865, 5.341, 23.564], [11.411, 0.03, 19.543], [4.496, 8.834, 22.088], [11.428, 3.456, 19.499], [3.618, 5.361, 18.134], [4.731, 8.92, 19.934], [5.867, 1.84, 23.566], [10.036, 8.759, 19.99], [11.158, 7.081, 21.626], [5.907, 7.086, 21.606], [2.269, 0.031, 17.986], [7.202, 5.3, 19.862], [9.749, 5.337, 22.11], [2.03, 5.211, 19.396], [9.748, 1.837, 22.11], [1.916, 7.082, 23.205], [8.634, 7.089, 21.815], [7.157, 0.089, 23.198], [5.866, 8.838, 23.562], [3.488, 8.865, 18.249], [1.917, 3.581, 23.205], [3.378, 0.081, 21.804], [5.906, 3.584, 21.61], [9.184, 2.072, 16.253], [3.513, 8.235, 16.11], [10.018, 5.434, 19.985], [7.158, 3.588, 23.197], [2.042, 8.736, 19.708], [7.56, 7.09, 18.121], [8.306, 5.339, 23.627], [4.739, 1.801, 19.933], [3.38, 3.584, 21.808], [11.121, 8.837, 23.582], [8.735, 8.898, 18.387], [1.879, 2.894, 17.649], [3.067, 1.83, 23.622], [7.233, 1.875, 19.602], [7.158, 7.089, 23.195], [4.716, 5.27, 19.912], [7.428, 3.751, 17.856], [6.148, 7.111, 19.558], [8.646, 5.347, 18.453], [2.095, 1.774, 19.895], [4.497, 1.834, 22.09], [8.308, 1.84, 23.632], [8.63, 0.09, 21.816], [6.076, 3.581, 19.445], [8.305, 8.84, 23.628], [4.496, 5.336, 22.09], [6.11, 0.128, 19.487], [3.377, 7.084, 21.803], [9.748, 8.84, 22.109], [11.137, 7.309, 15.228], [2.368, 5.119, 16.264], [4.522, 3.509, 17.981], [5.905, 0.087, 21.609], [11.125, 1.831, 23.579], [11.156, 0.077, 21.623], [11.382, 7.047, 19.474], [8.777, 1.858, 18.176], [3.89, 4.304, 14.638], [7.478, 0.092, 17.847], [9.058, 5.566, 16.375], [8.777, 8.788, 16.274], [6.159, 8.146, 15.365], [7.349, 4.979, 15.044], [3.304, 6.55, 14.392], [7.824, 0.914, 13.883], [10.765, 3.451, 15.973], [4.795, 0.065, 17.891], [10.057, 7.22, 17.926], [6.169, 1.732, 13.592], [9.528, 7.246, 15.93], [9.991, 3.718, 18.102], [2.194, 6.924, 15.902], [4.803, 7.147, 15.281], [4.683, 7.1, 18.19], [7.244, 8.924, 19.778], [2.332, 5.629, 10.303], [5.318, 0.888, 14.817], [6.818, 10.11, 15.778], [9.441, 4.421, 14.128]]}, "run_times": ["melt and quench of 2 cells with the learned potential PET-MAD, 64 runs (166 atoms): 2,104 to 4,694 s each on 4 vCPUs (AMD EPYC, Intel Xeon).", "r²SCAN relaxation in VASP, 128 runs (166 atoms): 551 to 18,823 s each on 16 vCPUs (AMD EPYC, Intel Xeon).", "HSE06 single point in VASP, 4 runs (166 atoms): 1,430 to 2,333 s each on 16 vCPUs (AMD EPYC, Intel Xeon)."]}